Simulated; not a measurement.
{"formula": "NaLiGaBr3", "space_group": "P2_1/m", "property": "band gap", "method": {"name": "HSE06, without phonons or spin–orbit coupling, but for the values that name the coupling", "program": "dft", "known_error": "In our tests on 31 oxides and halides of Zn, Cd, Ga, In, Ge, Sn or Sb, HSE06's gap was nearly always narrower than the measured one, by 0.55 eV on average."}, "notes": ["HSE06's band edges were sought on its k-mesh, at points where the ground state's bands lie at or near their edges, and where its own levels pointed to a narrower gap. So a place that symmetry doesn't fix is usually taken from those bands, and is only rough.", "Coordinates of k are in the reciprocal axes of the conventional cell."], "values": {"band_gap_eV": 3.98, "gap_type": "indirect", "valence_top_at": "near k = (0.5, 0.14, −0.5)", "conduction_bottom_at": "zone-boundary point k = (0.5, 0, −0.5)", "least_direct_gap_eV": 4.03, "least_direct_gap_at": "zone-boundary point k = (0.5, 0, −0.5)", "band_gap_with_spin_orbit_eV": 3.96}, "structure": {"cell": {"a": 8.544, "b": 4.254, "c": 9.279, "beta": 101.81}, "sites": [["Na", "2e", 0.1562, 0.25, 0.1489], ["Li", "2e", 0.5884, 0.25, 0.6052], ["Ga", "2e", 0.6914, 0.25, 0.2018], ["Br", "2e", 0.0746, 0.25, 0.8288], ["Br", "2e", 0.2987, 0.25, 0.4718], ["Br", "2e", 0.6129, 0.25, 0.8774]], "relaxed_in": "r²SCAN+rVV10", "starting_structure": "a calculated one from the Alexandria database"}, "ground_state": {"method": "r²SCAN+rVV10", "program": "dft", "energy_above_hull_meV_per_atom": 107, "band_gap_eV": 3.52, "magnetic_order": "none"}, "notes_on_the_results": {"notes": ["At their nearest, the two edges' k-points lie 0.21 Å⁻¹ apart.", "The gap with spin–orbit coupling is HSE06's, less the 0.02 eV that the coupling takes from the gap in r²SCAN on this structure."]}, "run_times": {"this_property": ["HSE06 single point with band energies (12 atoms, 18 k-points, bands at 6 k-points): 11 s on 16 vCPUs (Intel Xeon).", "r²SCAN single point, 2 runs (12 atoms): 9 s (36 k-points) and 15 s (120 k-points) on 4 vCPUs (Intel Xeon).", "r²SCAN single point with band energies (12 atoms, 36 k-points, bands at 90 k-points): 5 s on 16 vCPUs (Intel Xeon).", "r²SCAN single point with band energies (12 atoms, 36 k-points, bands at 14 k-points): 9 s on 4 vCPUs (Intel Xeon).", "r²SCAN+SOC single point with band energies (12 atoms, 36 k-points, with a search for the band edges over many further k-points): 12 s on 16 vCPUs (Intel Xeon).", "Together these used 9.7 vCPU-minutes.", "Of these, the runs added for a study of the band edges with spin–orbit coupling (methods run: r²SCAN, r²SCAN+SOC) used 6.7 vCPU-minutes.", "A calculation may also rest on runs that weren't added for it."]}}